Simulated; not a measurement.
{"material": "V₅Si₃ on AlN(10-10)", "family": "contacts to nitride semiconductors", "design": {"semiconductor": "AlN", "face": "(10-10)", "contact": "V5Si3"}, "name": "V₅Si₃ on AlN(10-10)", "semiconductor": "AlN", "semiconductor_face": "(10-10)", "contact": "V5Si3", "contact_structure": "relaxed from COD 1539602", "contact_space_group": "I4/mcm", "spin": "none, so any magnetic order is left out", "terminating_element": null, "segregated_element": null, "method": "Periodic cells of alternating semiconductor and contact, each with two interfaces and its own orientation of the contact, which takes the strain. The learned potential PET-MAD chose each cell's endings and arrangement. Our DFT code then relaxed all but the semiconductor's middle in r²SCAN (PAW, 480 eV). A barrier joins r²SCAN's Fermi level to the bulk's HSE06 band edges through the electrostatic potential in that middle, with spin–orbit coupling in the valence edge. It and the interface energy are means of the cell's two interfaces. The interface energy is against the bulk semiconductor and the strained contact, whose strain energy is the learned potential's, at the chemical potentials given, which are in the middle of any range that is left free, and against the pure element for any added atoms. That with no reservoir has each cell at the potentials that favour it least, of those that the two crystals allow. A relaxation has settled once its forces are under 0.12 eV/Å and the next step promises under 0.03 eV, or once they are under 0.35 eV/Å and two steps have gained under 0.03 eV.", "check_against_measurements": {"summary": "This method failed its comparison with measurements on such contacts. Against published electron barriers of 13 contacts on GaN and AlN, it was 1.16 eV off (root mean square), though studies of n-type and p-type layers differ by more than that among themselves. Within one study, the difference between two contacts was 1.00 eV off, which is worse than the 0.42 eV of predicting none. AlGaN₂, BN, most compounds and interface energies are unchecked. That comparison came before the search was made to favour stoichiometric faces, and a rerun of most of its cases was still worse than predicting none. The calculated gaps of GaN and AlN are 3.15 and 5.61 eV, against a measured 3.43 (Liu et al., MRS Proceedings) and 6.02 (Physical Review B 82, 075208, 2010). So these values are this method's, and aren't known to be a real contact's.", "properties": {}}, "notes": ["with one cell, the barrier is that of the arrangement found, and another search could give a different one", "every interface is clean and at 0 K; the search lets the outer 3 to 4 Å of each crystal mix, which for a reactive metal can take up most or all of the contact, as that may be only 11 Å thick", "the search is short and can miss the lowest arrangement, and the barriers have no image lowering or band bending", "the k-mesh is shifted to leave out the zone's centre, so states at a band's very edge aren't sampled; a negative barrier means that the Fermi level lies in the band, and its size is rough", "VASP supplied the band edges' small steps from the k-mesh to the true extrema, and the spin–orbit shift", "in choosing the cells, any more or less N than a stoichiometric face has was priced at whichever end of the semiconductor's range of chemical potentials favours it least"], "electron_barrier_eV": 2.74, "hole_barrier_eV": 2.86, "hse06_band_gap_eV": 5.61, "interface_energy_J_per_m2": 3.03, "interface_energy_with_no_reservoir_J_per_m2": 3.2, "values_are": "means over the cells", "cells_without_a_result": 0, "barrier_standard_error_eV": 0.27, "barrier_standard_error_is": "from the 0.27 eV by which such a contact's cells usually scatter", "chemical_potentials_against_the_elements_eV": {"Al": -1.63, "N": -1.63, "V": -0.5, "Si": -0.83}, "cells": [{"contact_face": "(100)", "contact_strains_percent": [5.9, -0.4], "area_angstrom2": 46.3, "formula": "Al54N54Si18V28", "electron_barrier_eV": 2.74, "hole_barrier_eV": 2.86, "interface_energy_J_per_m2": 3.03, "k_mesh": [6, 4, 1], "largest_force_eV_per_angstrom": 0.094, "relaxation_settled": true, "thickest_mixed_layer_angstrom": 0.0, "contact_atoms": 46, "contact_atoms_over_3.6_angstrom_from_the_semiconductors": 32, "structure_from_the_learned_potential": {"lattice_angstrom": [[0.0, 4.974, 0.0], [-9.318, 0.0, 0.0], [4.655, 0.004, 38.467]], "species": ["V", "V", "V", "V", "Si", "Si", "V", "V", "Si", "Si", "V", "N", "Al", "Al", "N", "Al", "N", "Al", "N", "N", "Al", "N", "Al", "N", "Al", "Al", "N", "Al", "N", "N", "N", "N", "Al", "Al", "Al", "Al", "N", "Al", "N", "Al", "N", "Al", "N", "Al", "N", "Al", "N", "Al", "N", "Al", "N", "Al", "N", "Al", "N", "Al", "N", "Al", "N", "Al", "N", "Al", "N", "Al", "N", "Al", "N", "Al", "N", "Al", "N", "Al", "N", "Al", "N", "Al", "N", "Al", "N", "Al", "N", "Al", "N", "Al", "N", "Al", "N", "Al", "N", "Al", "N", "Al", "N", "Al", "N", "Al", "Al", "Al", "N", "N", "N", "N", "Al", "N", "Al", "Al", "N", "Al", "N", "Al", "N", "N", "Al", "N", "Al", "N", "Al", "Al", "N", "V", "Si", "Si", "V", "V", "Si", "Si", "V", "V", "V", "V", "Si", "Si", "V", "V", "V", "V", "Si", "Si", "V", "V", "Si", "Si", "V", "V", "V", "V", "Si", "Si", "V", "V", "V", "V", "Si", "Si"], "cartesian_positions_angstrom": [[-6.041, 0.447, -15.522], [-1.904, 2.949, -15.248], [-8.61, 1.691, -14.651], [-8.602, 4.201, -14.638], [-4.098, 1.683, -14.577], [-4.072, 4.216, -14.562], [-1.944, 0.496, -13.828], [-6.128, 3.01, -13.542], [-6.927, 0.544, -13.349], [-0.582, 2.872, -12.944], [-3.014, 2.918, -12.821], [-6.183, 3.061, -11.326], [-0.016, 5.021, -11.291], [-3.039, 0.111, -11.222], [-0.048, 3.123, -11.21], [-6.191, 4.924, -11.147], [-3.118, 3.145, -11.017], [-7.747, 2.494, -10.42], [-7.787, 0.597, -10.354], [-4.638, 0.601, -10.335], [-4.722, 2.483, -10.302], [-1.505, 0.626, -10.273], [-1.533, 2.505, -10.222], [-7.767, 3.075, -8.596], [-7.779, 4.978, -8.528], [-4.652, 4.975, -8.506], [-4.681, 3.079, -8.524], [-1.537, 4.982, -8.475], [-1.544, 3.092, -8.473], [-6.219, 0.594, -7.646], [-3.107, 0.601, -7.625], [-9.303, 0.601, -7.614], [-6.232, 2.495, -7.63], [-9.296, 2.496, -7.614], [-3.118, 2.499, -7.607], [-6.214, 0.013, -5.828], [-6.217, 3.086, -5.844], [-3.106, 0.014, -5.816], [-3.109, 3.09, -5.83], [0.004, 0.012, -5.814], [0.007, 3.089, -5.834], [-7.765, 2.501, -4.931], [-7.765, 0.602, -4.931], [-4.659, 2.501, -4.931], [-4.659, 0.602, -4.931], [-1.553, 2.501, -4.931], [-1.553, 0.602, -4.931], [-4.659, 0.014, -3.138], [-4.659, 3.089, -3.138], [-1.553, 0.014, -3.138], [-1.553, 3.089, -3.138], [-7.765, 0.014, -3.138], [-7.765, 3.089, -3.138], [-6.212, 2.501, -2.242], [-6.212, 0.602, -2.242], [-3.106, 2.501, -2.242], [-3.106, 0.602, -2.242], [0.0, 2.501, -2.242], [0.0, 0.602, -2.242], [-3.106, 0.014, -0.448], [-3.106, 3.089, -0.448], [0.0, 0.014, -0.448], [0.0, 3.089, -0.448], [-6.212, 0.014, -0.448], [-6.212, 3.089, -0.448], [-4.659, 2.501, 0.448], [-4.659, 0.602, 0.448], [-1.553, 2.501, 0.448], [-1.553, 0.602, 0.448], [-7.765, 2.501, 0.448], [-7.765, 0.602, 0.448], [-1.553, 0.014, 2.242], [-1.553, 3.089, 2.242], [-7.765, 0.014, 2.242], [-7.765, 3.089, 2.242], [-4.659, 0.014, 2.242], [-4.659, 3.089, 2.242], [-3.106, 2.501, 3.138], [-3.106, 0.602, 3.138], [0.0, 2.501, 3.138], [0.0, 0.602, 3.138], [-6.212, 2.501, 3.138], [-6.212, 0.602, 3.138], [0.0, 0.014, 4.931], [0.0, 3.089, 4.931], [-6.212, 0.014, 4.931], [-6.212, 3.089, 4.931], [-3.106, 0.014, 4.931], [-3.106, 3.089, 4.931], [-1.555, 2.501, 5.828], [-1.558, 0.6, 5.844], [-7.765, 2.502, 5.816], [-7.768, 0.604, 5.83], [-4.655, 2.5, 5.814], [-4.652, 0.603, 5.833], [-7.776, 4.988, 7.607], [-4.636, 4.985, 7.613], [-1.571, 4.983, 7.629], [-4.642, 3.09, 7.613], [-7.764, 3.089, 7.626], [-1.558, 3.083, 7.646], [-6.201, 0.608, 8.473], [-6.193, 2.498, 8.476], [-0.022, 0.594, 8.525], [-9.308, 2.491, 8.506], [-3.118, 2.494, 8.527], [-3.107, 0.591, 8.595], [-6.189, 4.994, 10.222], [-6.159, 3.115, 10.274], [-0.061, 4.972, 10.301], [-3.124, 3.087, 10.352], [-9.294, 3.09, 10.336], [-3.085, 4.985, 10.419], [-7.776, 0.661, 11.015], [-1.529, 2.442, 11.146], [-4.704, 0.639, 11.209], [-7.694, 2.601, 11.221], [-4.668, 2.539, 11.293], [-1.522, 0.578, 11.329], [-7.67, 0.436, 12.821], [-5.24, 0.396, 12.942], [-2.277, 3.034, 13.348], [-1.474, 0.527, 13.539], [-6.604, 2.98, 13.829], [-8.734, 1.735, 14.558], [-8.76, 4.176, 14.576], [-3.946, 1.72, 14.638], [-3.953, 4.185, 14.651], [-6.563, 0.467, 15.248], [-1.387, 2.935, 15.519], [-5.542, 2.944, 16.075], [-2.366, 0.465, 16.037], [0.029, 0.471, 16.7], [-7.944, 2.958, 16.662], [-4.639, 0.48, 17.122], [-3.27, 2.972, 17.146], [-0.823, 2.969, 17.812], [-7.053, 0.474, 17.692], [-1.883, 0.492, 18.467], [-6.039, 2.968, 18.522], [-3.954, 1.727, 19.232], [-3.953, 4.215, 19.233], [-8.561, 4.207, 19.235], [-8.56, 1.721, 19.231], [-6.038, 0.481, 19.946], [-1.884, 2.978, 20.0], [-0.824, 0.483, 20.653], [-7.054, 2.964, 20.775], [-4.638, 2.966, 21.342], [-3.272, 0.486, 21.32], [0.028, 2.957, 21.767], [-7.945, 0.472, 21.802], [-5.544, 0.452, 22.394], [-2.367, 2.95, 22.432]]}, "structure_relaxed_in_r2scan": {"lattice_angstrom": [[0.0, 4.974, 0.0], [-9.318, 0.0, 0.0], [4.619, -0.009, 38.406]], "species": ["V", "V", "V", "V", "Si", "Si", "V", "V", "Si", "Si", "V", "N", "Al", "Al", "N", "Al", "N", "Al", "N", "N", "Al", "N", "Al", "N", "Al", "Al", "N", "Al", "N", "N", "N", "N", "Al", "Al", "Al", "Al", "N", "Al", "N", "Al", "N", "Al", "N", "Al", "N", "Al", "N", "Al", "N", "Al", "N", "Al", "N", "Al", "N", "Al", "N", "Al", "N", "Al", "N", "Al", "N", "Al", "N", "Al", "N", "Al", "N", "Al", "N", "Al", "N", "Al", "N", "Al", "N", "Al", "N", "Al", "N", "Al", "N", "Al", "N", "Al", "N", "Al", "N", "Al", "N", "Al", "N", "Al", "N", "Al", "Al", "Al", "N", "N", "N", "N", "Al", "N", "Al", "Al", "N", "Al", "N", "Al", "N", "N", "Al", "N", "Al", "N", "Al", "Al", "N", "V", "Si", "Si", "V", "V", "Si", "Si", "V", "V", "V", "V", "Si", "Si", "V", "V", "V", "V", "Si", "Si", "V", "V", "Si", "Si", "V", "V", "V", "V", "Si", "Si", "V", "V", "V", "V", "Si", "Si"], "cartesian_positions_angstrom": [[-5.964, 0.468, -15.563], [-1.858, 2.956, -15.241], [-8.582, 1.714, -14.627], [-8.569, 4.223, -14.596], [-4.051, 1.692, -14.553], [-4.011, 4.244, -14.539], [-1.881, 0.527, -13.789], [-6.045, 3.024, -13.479], [-6.822, 0.57, -13.392], [-0.572, 2.881, -12.936], [-3.024, 2.926, -12.786], [-6.193, 3.088, -11.284], [-0.041, 5.036, -11.305], [-3.024, 0.15, -11.262], [-0.055, 3.128, -11.196], [-6.195, 4.945, -11.166], [-3.118, 3.168, -10.985], [-7.753, 2.499, -10.426], [-7.795, 0.606, -10.362], [-4.638, 0.616, -10.335], [-4.723, 2.495, -10.309], [-1.505, 0.639, -10.242], [-1.54, 2.509, -10.222], [-7.772, 3.083, -8.583], [-7.783, 4.986, -8.553], [-4.65, 4.983, -8.534], [-4.68, 3.087, -8.511], [-1.542, 4.987, -8.483], [-1.546, 3.098, -8.456], [-6.222, 0.598, -7.649], [-3.112, 0.603, -7.616], [-9.302, 0.603, -7.606], [-6.234, 2.5, -7.64], [-9.298, 2.499, -7.619], [-3.121, 2.502, -7.613], [-6.215, 0.015, -5.844], [-6.218, 3.086, -5.837], [-3.108, 0.014, -5.826], [-3.11, 3.09, -5.82], [0.005, 0.013, -5.824], [0.007, 3.089, -5.823], [-7.765, 2.501, -4.931], [-7.765, 0.602, -4.931], [-4.659, 2.501, -4.931], [-4.659, 0.602, -4.931], [-1.553, 2.501, -4.931], [-1.553, 0.602, -4.931], [-4.659, 0.014, -3.138], [-4.659, 3.089, -3.138], [-1.553, 0.014, -3.138], [-1.553, 3.089, -3.138], [-7.765, 0.014, -3.138], [-7.765, 3.089, -3.138], [-6.212, 2.501, -2.242], [-6.212, 0.602, -2.242], [-3.106, 2.501, -2.242], [-3.106, 0.602, -2.242], [0.0, 2.501, -2.242], [0.0, 0.602, -2.242], [-3.106, 0.014, -0.448], [-3.106, 3.089, -0.448], [0.0, 0.014, -0.448], [0.0, 3.089, -0.448], [-6.212, 0.014, -0.448], [-6.212, 3.089, -0.448], [-4.659, 2.501, 0.448], [-4.659, 0.602, 0.448], [-1.553, 2.501, 0.448], [-1.553, 0.602, 0.448], [-7.765, 2.501, 0.448], [-7.765, 0.602, 0.448], [-1.553, 0.014, 2.242], [-1.553, 3.089, 2.242], [-7.765, 0.014, 2.242], [-7.765, 3.089, 2.242], [-4.659, 0.014, 2.242], [-4.659, 3.089, 2.242], [-3.106, 2.501, 3.138], [-3.106, 0.602, 3.138], [0.0, 2.501, 3.138], [0.0, 0.602, 3.138], [-6.212, 2.501, 3.138], [-6.212, 0.602, 3.138], [0.0, 0.014, 4.931], [0.0, 3.089, 4.931], [-6.212, 0.014, 4.931], [-6.212, 3.089, 4.931], [-3.106, 0.014, 4.931], [-3.106, 3.089, 4.931], [-1.556, 2.502, 5.844], [-1.559, 0.599, 5.838], [-7.768, 2.5, 5.827], [-7.769, 0.603, 5.82], [-4.655, 2.499, 5.824], [-4.653, 0.602, 5.824], [-7.784, 4.989, 7.614], [-4.644, 4.986, 7.62], [-1.58, 4.987, 7.641], [-4.648, 3.09, 7.607], [-7.776, 3.09, 7.618], [-1.567, 3.084, 7.649], [-6.21, 0.611, 8.457], [-6.206, 2.5, 8.486], [-0.027, 0.6, 8.512], [-9.315, 2.496, 8.535], [-3.129, 2.499, 8.554], [-3.119, 0.596, 8.585], [-6.208, 4.995, 10.224], [-6.173, 3.124, 10.246], [-0.074, 4.981, 10.31], [-3.145, 3.092, 10.362], [-9.307, 3.102, 10.337], [-3.104, 4.985, 10.429], [-7.786, 0.679, 10.987], [-1.546, 2.458, 11.171], [-4.725, 0.64, 11.2], [-7.693, 2.634, 11.264], [-4.707, 2.548, 11.307], [-1.544, 0.601, 11.287], [-7.705, 0.437, 12.789], [-5.253, 0.395, 12.938], [-2.192, 3.054, 13.394], [-1.41, 0.535, 13.485], [-6.566, 3.012, 13.793], [-8.698, 1.754, 14.542], [-8.737, 4.176, 14.557], [-3.94, 1.735, 14.601], [-3.953, 4.198, 14.631], [-6.545, 0.467, 15.247], [-1.336, 2.955, 15.566], [-5.508, 2.937, 16.048], [-2.341, 0.481, 15.98], [0.079, 0.49, 16.7], [-7.889, 2.97, 16.661], [-4.585, 0.476, 17.094], [-3.232, 2.976, 17.091], [-0.769, 2.97, 17.846], [-6.983, 0.48, 17.667], [-1.835, 0.487, 18.385], [-5.987, 2.969, 18.485], [-3.895, 1.727, 19.203], [-3.896, 4.213, 19.209], [-8.473, 4.212, 19.205], [-8.473, 1.724, 19.206], [-5.988, 0.483, 19.927], [-1.835, 2.976, 20.027], [-0.772, 0.484, 20.565], [-6.986, 2.966, 20.744], [-4.59, 2.96, 21.317], [-3.237, 0.488, 21.321], [0.073, 2.972, 21.708], [-7.895, 0.48, 21.751], [-5.516, 0.443, 22.364], [-2.348, 2.96, 22.432]]}}], "notes_on_the_results": {"notes": ["the search could add or remove atoms at the chemical potentials given, as if from a reservoir, and the interface energy includes what that gained; had the two crystals been their only source, with pure elements left over, the same cells would give 3.20 J/m², or less if those elements reacted in turn"]}, "run_times": ["structure search with the learned potential PET-MAD, 2 runs (154 to 224 atoms): 1,115 to 1,182 s each on 16 vCPUs (AMD EPYC).", "r²SCAN relaxation in our DFT code (154 atoms): 284 s on 16 vCPUs (AMD EPYC).", "r²SCAN single point in our DFT code (154 atoms): 601 s on 16 vCPUs (AMD EPYC)."]}